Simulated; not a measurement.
{"formula": "Al3Ge", "space_group": "Pm-3m", "property": "relaxed structure and formation energy", "method": {"name": "r²SCAN", "program": "dft", "known_error": "On alloys and other crystals with few anions or none in our tests, it missed measured formation enthalpies by 0.05 eV per atom and volumes by 1.5% on average. Its competing phases and elements may have used one too. Put on one zero, their energies agreed within 0.13 meV per atom in nine of ten, but about one magnetic run in fifty ended in another state."}, "notes": ["A learned potential took the relaxation's first steps, and DFT finished it. No distortion of lower symmetry was looked for, except any that an order of spins or orbitals brings, so the crystal may be unstable against one.", "The hull is built from a list of measured and predicted phases of these elements, in the same method. Most of those were relaxed by a learned potential and then loosely by DFT, which in a few left the potential's cell as it was.", "The states at the Fermi level are averaged over about 0.1 eV.", "The formation energy is relative to fcc Al and diamond Ge."], "structure": {"cell": {"a": 4.044}, "sites": [["Al", "3c", 0, 0.5, 0.5], ["Ge", "1a", 0, 0, 0]], "relaxed_in": "r²SCAN", "before_relaxation": {"source": "a calculated one from the Alexandria database", "space_group": "Pm-3m", "cell": {"a": 4.093}, "sites": [["Al", "3c", 0, 0.5, 0.5], ["Ge", "1a", 0, 0, 0]]}}, "values": {"formation_energy_eV_per_atom": 0.17, "energy_above_hull_meV_per_atom": 170, "cohesive_energy_eV_per_atom": 3.49, "band_gap_eV": 0.0, "states_at_fermi_level_per_eV_per_atom": 0.36, "unenhanced_sommerfeld_coefficient_mJ_per_K2_per_mol_of_atoms": 0.85, "density_g_per_cm3": 3.86, "volume_Å3_per_atom": 16.54, "magnetic_order": "none", "dimensions_of_bonding": 3, "is_polar": false, "nearest_neighbours_Å": {"Al–Al": 2.86, "Al–Ge": 2.86}, "neighbours": {"Al": "8 Al at 2.86 Å and 4 Ge at 2.86 Å [cuboctahedron]", "Ge": "12 Al at 2.86 Å [cuboctahedron]"}, "lowest_mixture_of_other_formulas": [{"formula": "Al", "share_of_atoms": 0.75}, {"formula": "Ge", "share_of_atoms": 0.25}], "energy_above_that_mixture_meV_per_atom": 170}, "notes_on_the_results": {"notes": ["Another structure of this formula, one from the Materials Project in space group I4/mmm, lies 5 meV per atom below the crystal. That structure has a formation energy of 0.165 eV per atom and 16.4 Å³ per atom, and is listed with 4 atoms in its primitive cell. On its own mesh of k-points, that structure's gap is zero in r²SCAN.", "No moments survive from a start with parallel spins."]}, "run_times": {"relaxation_and_ground_state": ["The learned potential PET-MAD, first guess at the structure, which DFT may not use (4 atoms): 8 s on 4 vCPUs (AMD EPYC).", "r²SCAN single point, 3 runs (4 atoms): from 4 s (500 k-points, light settings) to 5 s (500 k-points, spin-polarised, light settings) on 4 vCPUs (AMD EPYC), summing to 14 s.", "r²SCAN relaxation, 2 runs (4 atoms, 4 steps): 5 s (9×9×9 k-mesh) and 9 s (3,456 k-points) on 4 vCPUs (AMD EPYC).", "r²SCAN single point with band energies (4 atoms, 686 k-points, bands at 140 k-points): 5 s on 4 vCPUs (AMD EPYC).", "Together these used 2.7 vCPU-minutes."]}}